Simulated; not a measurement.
{"formula": "La2Hf2O7", "space_group": "Fd-3m", "property": "Seebeck coefficient against doping and temperature", "of": {"carriers": "holes"}, "method": {"name": "Boltzmann equation at a constant relaxation time, on HSE06's bands with spin–orbit coupling, as our own script fitted them to its levels and r²SCAN's", "program": "The DFT code and BoltzTraP2 26.3.1"}, "notes": ["BoltzTraP2 interpolated the bands from 36 k-points that symmetry leaves distinct, and misses further points near the edges by about 6 meV.", "Each mass is that of one parabolic band with as many holes and the same conductivity or Seebeck coefficient.", "While one sign of carrier conducts, the coefficient depends on how the relaxation time changes with energy, and not on its length. The second set of values has scattering in proportion to the density of states, which in doped crystals missed measurements by more, nearly always falling short, and sometimes had the wrong sign.", "Doping only moves the Fermi level in the static crystal's bands, which is crude at 10²¹ per cm³. Phonon drag and polarons are left out, and whether the crystal can be so doped or so heated isn't calculated.", "The remaining notes are on the crystal's structure and ground state.", "The gap in r²SCAN is typically 20 to 30% too narrow, by our tests."], "caution": "Some of these results are doubtful; see the notes after them.", "values": {"net_doping_per_cm3": [1e+18, 1e+19, 1e+20, 1e+21], "seebeck_coefficient_microvolt_per_K": {"300 K": [564, 368, 190, 103], "600 K": [713, 515, 322, 159], "900 K": [778, 580, 384, 196]}, "seebeck_coefficient_with_scattering_by_density_of_states_microvolt_per_K": {"300 K": [488, 292, 110, -19], "600 K": [607, 409, 216, 53], "900 K": [684, 486, 290, 110]}, "conductivity_over_relaxation_time_1e18_per_ohm_m_s": {"300 K": [0.022, 0.22, 2.0, 13], "600 K": [0.013, 0.13, 1.2, 9.4], "900 K": [0.0084, 0.083, 0.82, 7.0]}, "fermi_level_below_the_valence_band_top_eV": {"300 K": [-0.1, -0.04, 0.03, 0.13], "600 K": [-0.29, -0.17, -0.05, 0.09], "900 K": [-0.52, -0.34, -0.16, 0.03]}, "conductivity_mass_in_electron_masses": {"300 K": [1.3, 1.3, 1.4, 2.2], "600 K": [2.2, 2.2, 2.3, 3.0], "900 K": [3.4, 3.4, 3.4, 4.0]}, "seebeck_mass_in_electron_masses": {"300 K": [1.7, 1.7, 1.9, 3.7], "600 K": [2.7, 2.7, 2.8, 3.3], "900 K": [3.0, 3.0, 3.0, 3.1]}, "highest_power_factor_over_relaxation_time_1e10_W_per_m_K2_s": {"300 K": 13, "600 K": 24, "900 K": 27}, "doping_at_that_power_factor_per_cm3": {"300 K": 1e+21, "600 K": 1e+21, "900 K": 1e+21}, "seebeck_coefficient_at_that_power_factor_microvolt_per_K": {"300 K": 103, "600 K": 159, "900 K": 196}, "gap_of_these_bands_eV": 5.91}, "structure": {"origin_choice": 2, "cell": {"a": 10.773}, "sites": [["La", "16c", 0, 0, 0], ["Hf", "16d", 0.5, 0.5, 0.5], ["O", "8a", 0.125, 0.125, 0.125], ["O", "48f", 0.42, 0.125, 0.125]], "relaxed_in": "r²SCAN", "starting_structure": "a calculated one from the Materials Project"}, "ground_state": {"method": "r²SCAN", "program": "dft", "energy_above_hull_meV_per_atom": 0, "magnetic_order": "none"}, "notes_on_the_results": {"notes": ["The bands are r²SCAN's, corrected by a fit to HSE06's own levels at 45 k-points. Near the edges the fit misses a point that is left out of it by about 19 meV, on average.", "The bands have a gap of 5.91 eV, against a gap of 4.70 eV in r²SCAN with spin–orbit coupling. HSE06 places f bands only roughly, so these results would be unreliable if the narrow f bands of La lay near a band edge, which this calculation doesn't tell.", "Within 0.3 eV of their top, the valence bands have maxima at Γ (one valley, shared by 2 bands), at X (3 valleys, shared by 2 bands, 0.13 eV lower) and at Γ (one valley, 0.22 eV lower). Near the conduction band's bottom the fit misses one of HSE06's own levels by 26 meV. Valleys with a barrier of under 15 meV between them count as one.", "The highest power factor is sought among the dopings of 10¹⁷ to 10²¹ per cm³ that give the coefficient the carriers' own sign, and leave the Fermi level within 0.5 eV of the gap. At 300, 600 and 900 K it is still rising at one of those limits.", "The remaining notes are on the crystal's structure and ground state.", "Learned potentials relaxed some other structures of this formula and put them higher, and DFT didn't calculate them, so one may still be lower."], "on_the_method": {"known_error": "In our only tests with gaps over 1 eV in r²SCAN, on three oxides and TiCoSb, whose gaps reach 2.2 eV, it fell short of all 14 measured coefficients, typically by a third."}}, "run_times": {"this_property": ["r²SCAN+SOC single point with band energies, 6 runs (22 atoms, 3×3×3 k-mesh): from 8 s (bands at 3 k-points) to 45 s (bands at 57 k-points) on 16 vCPUs (AMD EPYC), summing to 1.8 min.", "Gaussian-process model of a hybrid's correction to the bands, 4 runs: 1 to 3 s each on 4 vCPUs (AMD EPYC), summing to 8 s.", "HSE06+SOC single point with band energies, 7 runs (22 atoms, 16 k-points, bands at 6 k-points, light settings): 90 s to 4.7 min each on 32 vCPUs, summing to 17 min.", "BoltzTraP2, band interpolation and Boltzmann transport (22 atoms, 22 bands, 36 irreducible k-points): 9 s on 4 vCPUs (AMD EPYC).", "BoltzTraP2, band interpolation and search for valleys (22 atoms, 22 bands, 36 irreducible k-points): 3 s on 4 vCPUs (AMD EPYC).", "Together these used 9.6 vCPU-hours."]}}